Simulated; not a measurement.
{"material": "amorphous SiO₂/largely crystalline HfO₂ with an oxide layer of 75% V and 25% Sr", "family": "dipole layers between amorphous silica and largely crystalline hafnia", "design": {"dopant": "V", "codopant": "Sr", "share": 25}, "added_cations_1e14_per_cm2": {"Sr": 1.81, "V": 5.44}, "method": "Learned potentials made this structure. NEP89 quenched the two films, and PET-MAD relaxed them, and then, with every mass set to 25 u, melted the middle of the stack at 5000 K, held it at 3200 K for 4.5 ps, cooled it to 1400 K in 9 ps and then to 100 K, and relaxed it. r²SCAN at 500 eV (PAW, Γ point, dipole correction) then relaxed it for up to 12 steps, towards 0.12 eV/Å. Atoms tagged 0 stayed where the potentials put them, and those tagged 2 moved as one body. The undoped stacks' and crystalline oxides' values were calculated beforehand in the DFT code, with the same PAW files. A threshold shift is the vacuum step of a blank, which is the same stack with a layer of HfO₂, less this stack's.", "check_against_measurements": "This method missed its check: for six elements, differences between mean shifts were 0.32 V off, where 0.25 was allowed and predicting no change gives 0.44. That supports a large change's direction, and not its size. The other quantities are unchecked. Measured with Sr alone, in other stacks: the most negative of five caps of unknown dose (Kirsch et al., Applied Physics Letters, 2008), whose shifts were 0.25 to 0.6 V in size (Sivasubramani et al., VLSI Symposium 2007). No measured shift was compared for V.", "limits": "There is no silicon channel, gate metal or fixed charge, and the layer was put at the interface by hand. The potentials have no explicit long-range electrostatics. PET-MAD's energies favour large dipoles more than r²SCAN's do, so it probably exaggerates differences between layers. The slab's free faces can set its gap. The melt's height is fixed by an assumed volume for each oxide, which the added thickness mostly repeats.", "note": "This is one small glass. Its step scatters from glass to glass by 0.6 to 1.2 V, depending on the layer, so only the mean of many is a prediction. A state's shares are as the DFT code divides it among the atoms, and another division would give other shares.", "zero_of_the_shifts": "The blank only adds HfO₂ to HfO₂, which should shift nothing, yet its vacuum step lies 0.26 ± 0.05 V from that of the stack with no layer, for an unknown cause. So the zero of these shifts is unsure by about that much, and those from the blank were mostly more negative than the measured ones.", "threshold_shift_of_all_cells_V": {"mean": -0.378, "standard_error": 0.071, "cells": 126, "mean_from_the_stack_with_no_layer": -0.111}, "r2SCAN": {"vacuum_step_hafnia_less_silica_eV": -0.868, "slab_gap_eV": 2.133, "highest_filled_state_shares": {"Si": 0.0, "O": 0.95, "Hf": 0.01, "V": 0.02, "Sr": 0.02}, "lowest_empty_state_shares": {"Si": 0.0, "O": 0.25, "Hf": 0.03, "V": 0.72, "Sr": 0.0}, "threshold_shift_V": -0.658, "largest_force_left_eV_per_angstrom": 0.154, "dopants": {"Sr": {"effective_coordination_number": 5.9, "oxygen_bond_angstrom": 2.554, "share_of_its_oxygens_on_Si": 0.15, "share_of_its_oxygens_on_Hf": 0.46}, "V": {"effective_coordination_number": 3.94, "oxygen_bond_angstrom": 1.731, "share_of_its_oxygens_on_Si": 0.0, "share_of_its_oxygens_on_Hf": 0.7}}, "Si_O_Si_bridges": 48, "oxygens_on_one_Si": 0, "O_O_bonds": 0}, "structure_from_the_learned_potentials": {"cell_angstrom": [10.5, 10.5, 30.0], "elements": "Si Si O O Si O Si O Si Si O O O O O O Si O O Si O O Si O O O O O Si O O O O Si O O Si Si O O Si O Si Si O O Si Si O O O O O O Si O O O O O O O Si O O Si O Si Si O O Si O O O Hf Hf O Hf Hf O Hf Hf O O O O O O Hf O O O O O O O O O Hf Hf O O O Hf Hf O O O Hf O O O O Hf O Hf O O Hf Hf O Hf Hf Hf Hf O O O O O Hf O Hf O O O O O Hf O O O Hf V O V O V O O O O V O O V O Sr Sr O O V O O O O O O", "tags": "1010111100011110001000011011000000011001111000111010100111000110000100011122122211121221221112212221211211121222212111221211212111222211212111221111111111111111111111111", "positions_angstrom": [[0.868, 4.056, 11.928], [3.743, 7.962, 6.242], [9.576, 7.871, 12.74], [6.683, 7.696, 8.137], [9.29, 6.422, 12.003], [1.239, 7.833, 9.571], [6.294, 9.615, 12.001], [2.712, 5.625, 9.295], [7.82, 4.75, 7.296], [2.595, 2.684, 7.572], [5.491, 1.182, 6.409], [2.602, 0.75, 12.526], [5.068, 5.441, 12.567], [5.24, 0.142, 12.798], [6.053, 9.813, 10.416], [7.615, 5.301, 8.814], [2.109, 6.927, 8.552], [10.08, 1.79, 8.408], [6.093, 6.735, 10.526], [6.416, 6.373, 9.022], [4.412, 10.348, 8.371], [3.906, 3.559, 7.891], [4.159, 0.345, 6.835], [7.851, 9.932, 12.348], [6.002, 8.115, 12.59], [9.396, 4.462, 7.132], [4.344, 2.786, 12.699], [4.316, 1.217, 10.612], [6.806, 7.455, 6.526], [1.114, 6.364, 7.42], [6.284, 1.548, 8.905], [2.072, 2.208, 9.008], [2.573, 7.153, 5.39], [4.028, 4.717, 9.012], [5.128, 5.672, 8.359], [0.396, 3.614, 10.406], [10.117, 8.023, 9.645], [6.64, 1.864, 7.34], [7.368, 5.939, 6.27], [2.434, 4.544, 12.084], [1.031, 1.116, 12.315], [10.346, 5.24, 12.406], [9.373, 9.382, 12.156], [9.496, 8.738, 6.598], [3.752, 9.564, 5.942], [1.523, 3.654, 6.899], [4.119, 1.245, 12.208], [0.594, 2.187, 9.618], [4.454, 4.11, 10.439], [0.493, 5.216, 5.203], [7.749, 6.02, 12.373], [6.892, 3.44, 7.063], [0.745, 2.656, 12.798], [9.544, 8.254, 8.159], [1.056, 6.641, 5.828], [9.469, 6.731, 10.402], [9.731, 9.298, 10.575], [0.643, 1.045, 10.746], [3.296, 7.754, 7.807], [2.926, 1.389, 6.681], [8.011, 1.134, 6.942], [4.047, 7.235, 16.481], [4.057, 4.258, 12.012], [10.473, 7.84, 5.645], [5.292, 7.533, 5.91], [9.605, 1.288, 6.914], [10.063, 10.273, 6.533], [5.281, 0.47, 9.57], [0.107, 3.94, 6.194], [7.954, 8.522, 6.056], [10.096, 2.412, 5.806], [6.213, 6.529, 12.123], [0.534, 2.33, 21.16], [5.833, 2.139, 21.11], [1.854, 4.018, 22.98], [8.573, 0.517, 24.362], [4.484, 4.051, 20.628], [4.572, 7.523, 22.787], [3.326, 0.519, 24.372], [5.987, 2.269, 23.262], [3.594, 7.645, 13.899], [9.684, 0.702, 20.675], [9.129, 3.05, 16.187], [9.824, 4.021, 22.776], [8.551, 2.523, 20.644], [9.823, 0.52, 22.78], [4.622, 2.273, 24.738], [5.331, 9.258, 21.058], [4.572, 0.523, 22.784], [0.74, 5.769, 23.262], [6.183, 0.856, 16.146], [8.913, 1.868, 14.487], [2.853, 0.144, 19.658], [9.821, 7.521, 22.777], [1.853, 7.521, 22.982], [10.388, 0.004, 12.88], [9.871, 2.272, 24.736], [7.431, 9.27, 24.786], [7.43, 5.765, 24.791], [4.048, 5.028, 17.267], [5.987, 9.269, 23.264], [3.219, 3.932, 18.971], [5.286, 1.075, 18.705], [2.18, 2.27, 24.797], [1.882, 5.859, 19.649], [7.134, 1.973, 19.324], [2.807, 7.858, 19.861], [2.181, 9.27, 24.797], [8.051, 2.684, 17.756], [3.325, 7.52, 24.374], [7.102, 0.519, 22.97], [4.572, 4.027, 22.786], [1.852, 0.52, 22.984], [8.83, 6.853, 16.645], [0.74, 2.269, 23.266], [0.431, 0.707, 19.162], [4.505, 0.593, 20.658], [4.66, 5.977, 19.018], [9.872, 9.266, 24.736], [8.576, 7.516, 24.363], [9.798, 4.096, 20.663], [7.429, 2.267, 24.785], [1.425, 9.257, 19.285], [4.647, 7.331, 20.617], [0.739, 9.269, 23.265], [0.326, 6.356, 16.865], [7.103, 4.02, 22.972], [3.248, 5.651, 21.108], [2.124, 1.94, 17.422], [3.664, 0.317, 16.17], [7.099, 7.517, 22.978], [3.325, 4.019, 24.373], [9.871, 5.767, 24.733], [8.575, 4.017, 24.361], [3.305, 2.327, 20.881], [1.323, 0.479, 14.811], [4.622, 5.77, 24.748], [6.658, 6.956, 14.948], [2.179, 5.77, 24.793], [1.865, 2.274, 19.444], [0.39, 5.804, 21.121], [5.872, 5.681, 21.185], [4.624, 9.272, 24.743], [5.985, 5.767, 23.269], [9.888, 0.53, 14.933], [0.263, 9.362, 20.992], [6.688, 5.652, 19.14], [6.11, 3.901, 19.35], [1.853, 0.555, 16.451], [0.429, 7.355, 18.768], [10.282, 1.274, 16.496], [10.395, 4.48, 16.527], [7.95, 4.526, 15.278], [4.888, 1.4, 16.937], [8.344, 5.31, 19.682], [6.65, 7.331, 19.521], [7.499, 6.002, 15.973], [0.693, 4.031, 19.274], [5.267, 9.005, 15.1], [8.985, 7.636, 20.459], [1.489, 9.606, 17.247], [2.165, 5.772, 17.629], [3.044, 6.761, 15.164], [8.026, 0.17, 19.767], [3.445, 5.077, 15.268], [1.292, 7.055, 15.337], [9.03, 9.703, 15.173], [4.732, 3.074, 16.756], [6.39, 5.543, 17.334]]}, "structure_after_r2SCAN": {"cell_angstrom": [10.5, 10.5, 30.0], "elements": "Si Si O O Si O Si O Si Si O O O O O O Si O O Si O O Si O O O O O Si O O O O Si O O Si Si O O Si O Si Si O O Si Si O O O O O O Si O O O O O O O Si O O Si O Si Si O O Si O O O Hf Hf O Hf Hf O Hf Hf O O O O O O Hf O O O O O O O O O Hf Hf O O O Hf Hf O O O Hf O O O O Hf O Hf O O Hf Hf O Hf Hf Hf Hf O O O O O Hf O Hf O O O O O Hf O O O Hf V O V O V O O O O V O O V O Sr Sr O O V O O O O O O", "tags": "1010111100011110001000011011000000011001111000111010100111000110000100011122122211121221221112212221211211121222212111221211212111222211212111221111111111111111111111111", "positions_angstrom": [[0.843, 4.042, 11.933], [3.743, 7.962, 6.242], [9.597, 7.865, 12.749], [6.683, 7.696, 8.137], [9.276, 6.429, 12.017], [1.226, 7.827, 9.568], [6.245, 9.585, 12.042], [2.712, 5.625, 9.291], [7.82, 4.75, 7.296], [2.595, 2.684, 7.572], [5.491, 1.182, 6.409], [2.55, 0.748, 12.595], [5.045, 5.419, 12.566], [5.185, 0.114, 12.826], [6.018, 9.806, 10.45], [7.615, 5.301, 8.814], [2.109, 6.927, 8.552], [10.08, 1.79, 8.408], [6.113, 6.731, 10.535], [6.416, 6.373, 9.022], [4.412, 10.348, 8.371], [3.906, 3.559, 7.891], [4.159, 0.345, 6.835], [7.81, 9.875, 12.348], [5.919, 8.082, 12.637], [9.396, 4.462, 7.132], [4.317, 2.767, 12.691], [4.273, 1.184, 10.629], [6.806, 7.455, 6.526], [1.114, 6.364, 7.42], [6.284, 1.548, 8.905], [2.072, 2.208, 9.008], [2.573, 7.153, 5.39], [4.028, 4.717, 9.012], [5.128, 5.672, 8.359], [0.386, 3.6, 10.407], [10.103, 8.03, 9.659], [6.64, 1.864, 7.34], [7.368, 5.939, 6.27], [2.414, 4.513, 12.08], [0.978, 1.111, 12.328], [10.323, 5.232, 12.395], [9.355, 9.376, 12.187], [9.496, 8.738, 6.598], [3.752, 9.564, 5.942], [1.523, 3.654, 6.899], [4.073, 1.221, 12.23], [0.594, 2.179, 9.621], [4.445, 4.096, 10.434], [0.493, 5.216, 5.203], [7.731, 6.045, 12.417], [6.892, 3.44, 7.063], [0.694, 2.648, 12.807], [9.544, 8.254, 8.159], [1.056, 6.641, 5.828], [9.436, 6.744, 10.412], [9.724, 9.3, 10.6], [0.652, 1.034, 10.747], [3.296, 7.754, 7.807], [2.926, 1.389, 6.681], [8.011, 1.134, 6.942], [3.578, 7.626, 16.768], [4.036, 4.237, 12.004], [10.473, 7.84, 5.645], [5.292, 7.533, 5.91], [9.605, 1.288, 6.914], [10.063, 10.273, 6.533], [5.27, 0.469, 9.586], [0.107, 3.94, 6.194], [7.954, 8.522, 6.056], [10.096, 2.412, 5.806], [6.188, 6.512, 12.134], [0.062, 1.968, 21.553], [5.364, 1.81, 21.498], [1.356, 3.651, 23.381], [8.075, 0.15, 24.763], [4.03, 3.642, 21.058], [4.074, 7.156, 23.187], [2.828, 0.152, 24.772], [5.489, 1.902, 23.662], [3.374, 7.377, 14.206], [9.208, 0.349, 21.053], [8.772, 2.765, 16.523], [9.326, 3.654, 23.177], [8.081, 2.186, 21.036], [9.325, 0.153, 23.18], [4.124, 1.906, 25.139], [4.853, 8.902, 21.472], [4.074, 0.156, 23.185], [0.242, 5.402, 23.662], [5.848, 0.47, 16.554], [8.801, 1.799, 14.688], [2.401, -0.211, 20.061], [9.323, 7.153, 23.178], [1.355, 7.154, 23.382], [10.34, 0.024, 12.906], [9.373, 1.905, 25.137], [6.933, 8.903, 25.186], [6.932, 5.398, 25.192], [3.744, 4.553, 17.771], [5.489, 8.902, 23.664], [2.777, 3.552, 19.42], [4.868, 0.709, 19.11], [1.682, 1.902, 25.198], [1.453, 5.512, 20.029], [6.706, 1.673, 19.669], [2.334, 7.524, 20.299], [1.683, 8.903, 25.197], [7.716, 2.344, 18.129], [2.827, 7.152, 24.774], [6.604, 0.152, 23.371], [4.074, 3.66, 23.187], [1.354, 0.152, 23.384], [8.534, 6.48, 17.003], [0.242, 1.902, 23.666], [-0.041, 0.362, 19.537], [4.061, 0.234, 21.049], [4.215, 5.75, 19.347], [9.374, 8.898, 25.137], [8.078, 7.149, 24.764], [9.365, 3.73, 21.055], [6.931, 1.9, 25.186], [0.98, 8.914, 19.644], [4.17, 6.989, 21.014], [0.241, 8.902, 23.666], [0.059, 6.0, 17.18], [6.605, 3.652, 23.372], [2.81, 5.289, 21.483], [1.73, 1.612, 17.832], [3.286, 0.03, 16.534], [6.601, 7.15, 23.379], [2.827, 3.652, 24.773], [9.373, 5.4, 25.134], [8.077, 3.65, 24.762], [2.828, 1.937, 21.318], [1.111, 0.281, 15.094], [4.124, 5.403, 25.149], [6.373, 6.735, 15.326], [1.681, 5.403, 25.193], [1.415, 1.904, 19.862], [-0.069, 5.446, 21.506], [5.408, 5.296, 21.55], [4.126, 8.905, 25.143], [5.487, 5.4, 23.67], [9.728, 0.402, 15.065], [-0.209, 9.008, 21.345], [6.246, 5.338, 19.596], [5.565, 3.568, 19.652], [1.436, 0.277, 16.812], [0.042, 7.0, 19.098], [9.94, 0.927, 16.754], [10.111, 4.114, 16.817], [7.541, 4.221, 15.694], [4.522, 0.989, 17.33], [7.882, 4.928, 20.104], [6.237, 6.999, 19.989], [7.136, 5.729, 16.371], [0.249, 3.671, 19.656], [5.04, 8.85, 15.234], [8.596, 7.249, 20.831], [1.076, 9.327, 17.595], [1.853, 5.432, 18.015], [2.826, 6.704, 15.604], [7.554, -0.137, 20.122], [3.47, 5.068, 15.88], [1.022, 6.744, 15.683], [8.844, 9.567, 15.012], [4.36, 2.668, 17.148], [6.053, 5.284, 17.773]]}, "run_times": ["melt and quench of 2 cells with the learned potential PET-MAD, 64 runs (169 atoms): 2,301 to 7,429 s each on 4 vCPUs (AMD EPYC, Intel Xeon).", "r²SCAN relaxation, 128 runs (169 atoms): 111 to 795 s each on 16 vCPUs (AMD EPYC, Intel Xeon).", "HSE06 single point, 4 runs (169 atoms): 723 to 1,147 s each on 16 vCPUs (AMD EPYC, Intel Xeon)."]}